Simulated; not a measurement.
{"formula": "La6Ir2Te3Se", "space_group": "C2/m", "property": "surface energy and work function", "of": {"face": "(2 0 -1)", "terminations": ["Te, with Te at 0.17 Å and 3 La at 2.16 Å beneath it as cut", "Te, with 3 La at 2.00 Å beneath it as cut"]}, "method": {"name": "r²SCAN+rVV10 on a slab", "program": "dft", "known_error": "In our r²SCAN tests, work functions were 0.2 eV too low on average and up to 0.7 (37 faces of 16 crystals), and five elements' mean surface energies within 21% of measurement; compounds' are untested."}, "notes": ["The surface stress is rough: in our test on one face of a metal, it went from 0.8 to 1.9 N/m with the mesh and the thickness.", "The cut parts a slightly buckled plane of atoms, and a face that ends in the whole plane can have very different values.", "The cut breaks 18.5 La–Te (3.23 to 3.41 Å) bonds per nm², for the two new faces together.", "The slab's two sides differ, so its energy and stress are their means, and any pair of numbers is in the order of the terminations.", "The slab is bare and stoichiometric. A learned potential (PET-OMat) chose its cut and starting positions, from which r²SCAN+rVV10 relaxed it, with its middle held. A reconstruction may have been missed, and no other thickness was tried.", "The values leave out spin–orbit coupling."], "values": {"mean_surface_energy_J_per_m2": 1.07, "work_function_eV": [5.17, 3.84], "mean_tensile_surface_stress_averaged_over_directions_N_per_m": 0.0, "outer_atoms_move_out_from_slab_middle_A": [{"Te": -0.04}, {"Te": -0.13}]}, "structure": {"cell": {"a": 19.5, "b": 4.32, "c": 9.132, "beta": 106.7}, "sites": [["La", "4i", 0.1682, 0, 0.6207], ["La", "4i", 0.1772, 0, 0.065], ["La", "4i", 0.4821, 0, 0.2488], ["Ir", "4i", 0.3328, 0, 0.1653], ["Te", "2a", 0, 0, 0], ["Te", "4i", 0.3411, 0, 0.6601], ["Se", "2c", 0, 0, 0.5]], "relaxed_in": "r²SCAN+rVV10", "starting_structure": "a calculated one from the Alexandria database", "slab": {"atoms": 24, "thickness_A": 15.1, "surface_cell": {"a": 4.32, "b": 11.49, "gamma": 79.2}}}, "ground_state": {"method": "r²SCAN+rVV10", "program": "dft", "energy_above_hull_meV_per_atom": 0, "magnetic_order": "none"}, "notes_on_the_results": {"notes": ["Another cut of this face gives 1.02 J/m²."]}, "run_times": {"this_property": ["The learned potential PET-OMat, first guess at the structure, which DFT may not use (12 atoms): 10 s on 4 vCPUs (AMD EPYC).", "The learned potential PET-OMat, screening and relaxations of candidate slabs, 3 runs (at most 112 atoms): from 53 s (1 face) to 4.3 min (16 faces) on 16 vCPUs (AMD EPYC), summing to 6.5 min.", "r²SCAN+rVV10 relaxation in a fixed cell, 5 runs (cell with vacuum): from 65 s (24 atoms, 36 k-points, 5 steps) to 4.8 min (48 atoms, 20 k-points, 5 steps) on 16 vCPUs, summing to 14 min.", "r²SCAN+rVV10 single point, 10 runs: from 50 s (12 atoms, 585 k-points) to 4.3 min (48 atoms, 42 k-points, cell with vacuum) on 16 vCPUs, summing to 24 min.", "Together these used 12 vCPU-hours.", "These runs were for 5 cuts of its faces together."]}}